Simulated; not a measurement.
{"formula": "Na5CeSe4", "space_group": "Immm", "property": "band gap", "method": {"name": "HSE06, without phonons or spin–orbit coupling", "program": "dft", "known_error": "We have no test on such magnets, and in our tests on 44 magnetic insulators of 3d metals HSE06 missed the measured gap by 0.7 eV on average."}, "notes": ["Whether the gap is direct is judged in the zone of the magnetic cell, which is twice as large as the crystal's primitive cell and folds its bands.", "The remaining notes are on the crystal's structure and ground state.", "r²SCAN leaves the 4f electron of trivalent Ce at the Fermi level, which can make an insulator a metal. A partly filled 4f shell has several states in r²SCAN, and a calculation can end in one that is up to 0.1 eV per atom above the lowest.", "r²SCAN+rVV10 can choose the wrong magnetic order, or give one to a crystal that really has none."], "caution": "The crystal's structure or ground state is in some doubt; see the notes after the results.", "values": {"band_gap_eV": 2.93, "gap_type": "direct", "least_direct_gap_eV": 2.93}, "structure": {"cell": {"a": 4.437, "b": 7.897, "c": 15.857}, "sites": [["Na", "2a", 0, 0, 0], ["Na", "8l", 0, 0.2301, 0.3237], ["Ce", "2d", 0.5, 0, 0.5], ["Se", "4h", 0, 0.2541, 0.5], ["Se", "4j", 0.5, 0, 0.3049]], "relaxed_in": "r²SCAN+rVV10", "starting_structure": "a calculated one from the Alexandria database"}, "ground_state": {"method": "r²SCAN+rVV10", "program": "dft", "energy_above_hull_meV_per_atom": 55, "band_gap_eV": 1.04, "magnetic_order": "antiferromagnetic", "kind_of_order_is_decided_in_this_method": false}, "notes_on_the_results": {"notes": ["The remaining notes are on the crystal's structure and ground state.", "The magnetic order is undecided, since the lowest states are too close to rank with confidence."]}, "run_times": {"this_property": ["HSE06 single point with band energies (20 atoms, 25 k-points, bands at 7 k-points, spin-polarised): 8.2 min on 32 vCPUs (Intel Xeon)."]}}